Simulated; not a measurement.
{"material": "amorphous SiO₂/largely crystalline HfO₂ with an oxide layer of 75% In and 25% Mg", "family": "dipole layers between amorphous silica and largely crystalline hafnia", "design": {"dopant": "Mg", "codopant": "In", "share": 75}, "added_cations_1e14_per_cm2": {"In": 5.44, "Mg": 1.81}, "method": "Learned potentials made this structure. NEP89 quenched the two films, and PET-MAD relaxed them, and then, with every mass set to 25 u, melted the middle of the stack at 5000 K, held it at 3200 K for 4.5 ps, cooled it to 1400 K in 9 ps and then to 100 K, and relaxed it. r²SCAN at 500 eV (PAW, Γ point, dipole correction) then relaxed it for up to 12 steps, towards 0.12 eV/Å. Atoms tagged 0 stayed where the potentials put them, and those tagged 2 moved as one body. The undoped stacks' and crystalline oxides' values were calculated beforehand in the DFT code, with the same PAW files. A threshold shift is the vacuum step of a blank, which is the same stack with a layer of HfO₂, less this stack's.", "check_against_measurements": "This method missed its check: for six elements, differences between mean shifts were 0.32 V off, where 0.25 was allowed and predicting no change gives 0.44. That supports a large change's direction, and not its size. The other quantities are unchecked. No measured shift was compared for In.", "limits": "There is no silicon channel, gate metal or fixed charge, and the layer was put at the interface by hand. The potentials have no explicit long-range electrostatics. PET-MAD's energies favour large dipoles more than r²SCAN's do, so it probably exaggerates differences between layers. The slab's free faces can set its gap. The melt's height is fixed by an assumed volume for each oxide, which the added thickness mostly repeats.", "note": "This is one small glass. Its step scatters from glass to glass by 0.6 to 1.2 V, depending on the layer, so only the mean of many is a prediction. A state's shares are as the DFT code divides it among the atoms, and another division would give other shares.", "zero_of_the_shifts": "The blank only adds HfO₂ to HfO₂, which should shift nothing, yet its vacuum step lies 0.26 ± 0.05 V from that of the stack with no layer, for an unknown cause. So the zero of these shifts is unsure by about that much, and those from the blank were mostly more negative than the measured ones.", "threshold_shift_of_all_cells_V": {"mean": -0.276, "standard_error": 0.065, "cells": 128, "mean_from_the_stack_with_no_layer": -0.012}, "r2SCAN": {"vacuum_step_hafnia_less_silica_eV": -1.157, "slab_gap_eV": 3.552, "highest_filled_state_shares": {"O": 0.95, "Si": 0.0, "Hf": 0.04, "Mg": 0.0, "In": 0.0}, "lowest_empty_state_shares": {"O": 0.58, "Si": 0.02, "Hf": 0.09, "Mg": 0.02, "In": 0.28}, "threshold_shift_V": 0.055, "largest_force_left_eV_per_angstrom": 0.098, "dopants": {"In": {"effective_coordination_number": 4.44, "oxygen_bond_angstrom": 2.105, "share_of_its_oxygens_on_Si": 0.24, "share_of_its_oxygens_on_Hf": 0.72}, "Mg": {"effective_coordination_number": 4.67, "oxygen_bond_angstrom": 2.094, "share_of_its_oxygens_on_Si": 0.2, "share_of_its_oxygens_on_Hf": 0.7}}, "Si_O_Si_bridges": 45, "oxygens_on_one_Si": 6, "O_O_bonds": 0}, "structure_from_the_learned_potentials": {"cell_angstrom": [10.5, 10.5, 29.0], "elements": "O Si O Si O O Si Si O Si O Si O O O O Si O O O O Si Si O O O Si O O O O O Si O O O O Si O O O O Si O O Si Si Si O O O Si O O Si O O O O O O Si Si O O O O O Si Si Si Si O O O O O Hf O Hf O Hf O O O O Hf O O O Hf O O O Hf Hf O O O O O Hf O O O Hf O O O O O Hf Hf Hf Hf Hf Hf O O Hf O O O O Hf Hf O Hf O O Hf O Hf O O O O Hf Hf Hf O O O O O O O O O Mg O In O In O In O O O In In In Mg", "tags": "1100011110000011101010000110011010101000100101000000110010011111111111001212111211112212122112111112212212221221121221222122121222221111221212111111111111111111111", "positions_angstrom": [[2.116, 10.086, 13.696], [6.94, 2.153, 11.314], [5.775, 4.204, 5.657], [0.482, 7.724, 6.3], [7.397, 4.171, 7.667], [2.697, 3.609, 10.087], [5.869, 9.978, 11.2], [4.02, 7.289, 11.898], [6.693, 3.423, 12.277], [7.151, 4.893, 6.22], [1.87, 5.605, 8.535], [2.647, 4.184, 8.546], [4.549, 8.046, 6.558], [10.038, 4.964, 7.531], [6.966, 2.544, 9.764], [7.071, 5.245, 10.532], [6.371, 6.565, 9.941], [0.224, 9.252, 5.756], [7.563, 7.657, 9.799], [6.677, 8.81, 7.671], [5.83, 1.052, 11.749], [1.114, 0.074, 6.208], [10.056, 5.0, 5.9], [2.691, 8.866, 8.461], [0.391, 0.531, 7.576], [7.972, 1.62, 17.676], [2.08, 3.0, 11.466], [0.072, 7.45, 7.875], [1.223, 1.496, 5.427], [10.205, 5.927, 10.036], [0.221, 0.486, 12.326], [8.544, 4.627, 5.396], [3.086, 8.935, 10.017], [0.797, 4.043, 5.42], [2.648, 1.51, 11.81], [3.434, 2.932, 5.711], [6.971, 10.193, 10.0], [5.918, 7.465, 7.189], [4.088, 4.281, 7.81], [10.306, 6.548, 5.418], [0.965, 5.878, 12.331], [8.363, 1.619, 7.761], [0.286, 5.98, 8.556], [0.441, 2.875, 11.395], [2.669, 10.062, 6.262], [7.44, 4.847, 12.074], [9.507, 0.617, 8.384], [7.537, 9.067, 9.016], [5.611, 6.534, 8.481], [2.092, 7.518, 6.248], [8.942, 9.605, 8.488], [4.738, 3.371, 6.614], [8.408, 1.602, 11.907], [9.896, 1.15, 9.843], [7.131, 2.637, 8.151], [1.788, 3.089, 7.673], [9.058, 4.732, 12.093], [5.706, 2.26, 7.384], [6.842, 6.506, 6.252], [4.156, 8.736, 12.564], [4.572, 9.609, 10.242], [9.961, 1.58, 11.366], [2.163, 5.354, 13.262], [5.431, 6.934, 11.196], [3.508, 6.21, 12.964], [3.03, 7.428, 10.614], [6.683, 9.283, 12.433], [1.962, 9.738, 10.865], [1.839, 0.157, 12.173], [10.012, 6.006, 11.647], [1.808, 2.898, 6.036], [3.081, 8.616, 6.896], [1.931, 0.094, 19.946], [1.945, 9.075, 23.6], [0.336, 8.994, 16.405], [5.445, 9.073, 23.596], [7.607, 7.523, 18.385], [1.002, 9.555, 18.256], [8.619, 0.198, 19.949], [3.696, 2.676, 23.162], [1.878, 5.477, 19.967], [3.594, 6.702, 19.421], [5.542, 0.089, 19.941], [6.034, 3.333, 15.931], [3.698, 4.145, 21.772], [7.197, 4.144, 21.78], [5.961, 7.82, 16.898], [1.954, 6.632, 23.545], [2.843, 0.078, 17.465], [0.194, 4.148, 21.784], [7.194, 2.671, 23.167], [9.98, 8.416, 18.874], [6.58, 9.772, 17.174], [8.944, 6.631, 23.552], [3.756, 0.784, 19.208], [0.254, 6.639, 19.458], [0.259, 6.184, 17.47], [3.474, 5.472, 17.769], [4.991, 1.794, 17.809], [1.948, 3.824, 23.592], [7.199, 1.419, 21.581], [6.419, 1.208, 16.337], [3.703, 6.674, 21.586], [0.187, 1.422, 21.586], [4.551, 7.994, 15.604], [5.448, 5.263, 22.068], [0.192, 9.394, 21.787], [7.198, 6.672, 21.59], [8.994, 5.612, 19.924], [3.694, 9.393, 21.78], [8.943, 3.823, 23.6], [9.447, 2.327, 16.431], [4.923, 3.864, 17.479], [3.696, 7.925, 23.173], [2.027, 1.868, 16.802], [0.195, 7.927, 23.18], [8.945, 5.264, 22.076], [2.019, 7.928, 19.054], [5.446, 1.38, 23.532], [7.195, 7.924, 23.176], [3.694, 1.419, 21.581], [0.718, 3.405, 17.222], [7.197, 9.391, 21.782], [5.446, 6.629, 23.546], [7.732, 2.117, 19.6], [0.193, 2.676, 23.17], [2.645, 2.463, 18.886], [5.446, 0.007, 22.063], [0.197, 6.674, 21.595], [8.943, 9.075, 23.604], [1.943, 0.011, 22.069], [5.442, 3.822, 23.593], [1.755, 5.04, 16.726], [6.168, 5.656, 17.244], [6.619, 3.698, 18.878], [9.364, 3.017, 19.689], [1.943, 1.384, 23.537], [8.943, 0.011, 22.07], [7.105, 5.706, 19.209], [1.948, 5.264, 22.07], [8.104, 1.463, 15.155], [8.941, 1.381, 23.543], [8.962, 4.122, 15.94], [5.294, 5.571, 20.0], [7.732, 7.21, 15.612], [1.782, 5.438, 14.819], [3.205, 3.39, 16.313], [7.0, 5.76, 13.367], [8.8, 9.534, 14.119], [7.418, 0.333, 13.624], [0.31, 1.005, 17.915], [4.104, 9.52, 14.407], [9.317, 7.348, 12.126], [7.27, 5.048, 15.41], [5.593, 0.39, 14.709], [0.699, 2.186, 19.651], [2.496, 3.849, 12.765], [4.927, 7.952, 18.626], [0.602, 1.501, 15.361], [7.886, 7.803, 13.486], [7.201, 9.398, 19.233], [0.134, 10.088, 14.662], [9.35, 7.664, 16.949]]}, "structure_after_r2SCAN": {"cell_angstrom": [10.5, 10.5, 29.0], "elements": "O Si O Si O O Si Si O Si O Si O O O O Si O O O O Si Si O O O Si O O O O O Si O O O O Si O O O O Si O O Si Si Si O O O Si O O Si O O O O O O Si Si O O O O O Si Si Si Si O O O O O Hf O Hf O Hf O O O O Hf O O O Hf O O O Hf Hf O O O O O Hf O O O Hf O O O O O Hf Hf Hf Hf Hf Hf O O Hf O O O O Hf Hf O Hf O O Hf O Hf O O O O Hf Hf Hf O O O O O O O O O Mg O In O In O In O O O In In In Mg", "tags": "1100011110000011101010000110011010101000100101000000110010011111111111001212111211112212122112111112212212221221121221222122121222221111221212111111111111111111111", "positions_angstrom": [[1.985, 10.227, 13.655], [6.901, 2.295, 11.304], [5.775, 4.204, 5.657], [0.482, 7.724, 6.3], [7.397, 4.171, 7.667], [2.697, 3.66, 10.1], [5.818, 10.106, 11.126], [3.956, 7.34, 11.892], [6.642, 3.537, 12.293], [7.151, 4.893, 6.22], [1.87, 5.605, 8.535], [2.647, 4.184, 8.546], [4.549, 8.046, 6.558], [10.038, 4.964, 7.531], [6.952, 2.631, 9.751], [7.013, 5.293, 10.529], [6.326, 6.616, 9.951], [0.224, 9.252, 5.756], [7.541, 7.685, 9.826], [6.677, 8.81, 7.671], [5.796, 1.176, 11.681], [1.114, 0.074, 6.208], [10.056, 5.0, 5.9], [2.691, 8.866, 8.461], [0.391, 0.531, 7.576], [7.715, 2.0, 17.536], [2.018, 3.075, 11.458], [0.072, 7.45, 7.875], [1.223, 1.496, 5.427], [10.121, 5.934, 10.0], [0.136, 0.581, 12.272], [8.544, 4.627, 5.396], [3.028, 8.988, 10.022], [0.797, 4.043, 5.42], [2.57, 1.576, 11.766], [3.434, 2.932, 5.711], [6.93, 10.229, 9.94], [5.918, 7.465, 7.189], [4.088, 4.281, 7.81], [10.306, 6.548, 5.418], [0.949, 5.979, 12.204], [8.363, 1.619, 7.761], [0.286, 5.98, 8.556], [0.382, 2.978, 11.327], [2.669, 10.062, 6.262], [7.389, 4.962, 12.081], [9.507, 0.617, 8.384], [7.537, 9.067, 9.016], [5.611, 6.534, 8.481], [2.092, 7.518, 6.248], [8.942, 9.605, 8.488], [4.738, 3.371, 6.614], [8.364, 1.742, 11.866], [9.875, 1.186, 9.824], [7.131, 2.637, 8.151], [1.788, 3.089, 7.673], [9.005, 4.853, 12.118], [5.706, 2.26, 7.384], [6.842, 6.506, 6.252], [3.973, 8.766, 12.583], [4.486, 9.721, 10.255], [9.9, 1.689, 11.32], [2.082, 5.448, 13.204], [5.38, 7.05, 11.174], [3.496, 6.18, 12.897], [2.979, 7.479, 10.598], [6.524, 9.403, 12.407], [1.871, 9.797, 10.821], [1.747, 0.234, 12.115], [9.96, 6.106, 11.61], [1.808, 2.898, 6.036], [3.081, 8.616, 6.896], [1.68, 0.475, 19.821], [1.694, 9.484, 23.474], [0.152, 9.296, 16.318], [5.194, 9.482, 23.47], [7.388, 7.862, 18.276], [0.769, 9.907, 18.157], [8.369, 0.574, 19.815], [3.445, 3.084, 23.036], [1.639, 5.846, 19.84], [3.367, 7.071, 19.294], [5.309, 0.487, 19.813], [5.788, 3.664, 15.824], [3.447, 4.554, 21.645], [6.946, 4.553, 21.654], [5.767, 8.152, 16.785], [1.703, 7.041, 23.418], [2.608, 0.424, 17.342], [-0.056, 4.557, 21.657], [6.944, 3.08, 23.04], [9.74, 8.782, 18.768], [6.365, 10.11, 17.05], [8.694, 7.04, 23.425], [3.508, 1.156, 19.086], [0.018, 7.006, 19.338], [0.03, 6.521, 17.358], [3.242, 5.822, 17.659], [4.74, 2.143, 17.688], [1.698, 4.233, 23.466], [6.948, 1.828, 21.454], [6.176, 1.549, 16.21], [3.453, 7.082, 21.46], [-0.063, 1.831, 21.459], [4.324, 8.173, 15.527], [5.197, 5.671, 21.942], [-0.058, 9.802, 21.66], [6.947, 7.08, 21.463], [8.758, 5.993, 19.804], [3.443, 9.802, 21.653], [8.692, 4.231, 23.474], [9.213, 2.614, 16.276], [4.675, 4.213, 17.371], [3.446, 8.333, 23.046], [1.79, 2.199, 16.66], [-0.056, 8.336, 23.053], [8.694, 5.672, 21.95], [1.789, 8.297, 18.942], [5.196, 1.788, 23.406], [6.945, 8.332, 23.05], [3.443, 1.827, 21.454], [0.472, 3.729, 17.063], [6.947, 9.8, 21.656], [5.196, 7.038, 23.419], [7.465, 2.474, 19.468], [-0.057, 3.084, 23.044], [2.384, 2.823, 18.747], [5.195, 0.416, 21.937], [-0.054, 7.083, 21.468], [8.692, 9.484, 23.478], [1.693, 0.42, 21.943], [5.192, 4.23, 23.466], [1.53, 5.361, 16.63], [5.949, 5.995, 17.149], [6.352, 4.053, 18.777], [9.085, 3.386, 19.573], [1.693, 1.792, 23.41], [8.693, 0.42, 21.944], [6.866, 6.06, 19.106], [1.698, 5.673, 21.944], [7.864, 1.722, 15.03], [8.691, 1.789, 23.417], [8.752, 4.401, 15.769], [5.047, 5.943, 19.88], [7.531, 7.503, 15.52], [1.608, 5.701, 14.718], [2.968, 3.728, 16.205], [6.911, 5.951, 13.286], [8.646, 9.748, 14.041], [7.21, 0.49, 13.595], [0.06, 1.358, 17.782], [3.939, 9.718, 14.341], [9.295, 7.466, 12.089], [7.047, 5.35, 15.349], [5.375, 0.64, 14.609], [0.429, 2.574, 19.502], [2.359, 3.898, 12.798], [4.718, 8.314, 18.506], [0.387, 1.791, 15.209], [7.821, 7.983, 13.388], [6.958, 9.75, 19.117], [-0.021, 10.345, 14.559], [9.136, 8.003, 16.836]]}, "run_times": ["melt and quench of 2 cells with the learned potential PET-MAD, 64 runs (163 atoms): 2,043 to 5,865 s each on 4 vCPUs (AMD EPYC, Intel Xeon).", "r²SCAN relaxation, 128 runs (163 atoms): 87 to 713 s each on 16 vCPUs (AMD EPYC, Intel Xeon).", "HSE06 single point, 4 runs (163 atoms): 634 to 851 s each on 16 vCPUs (AMD EPYC, Intel Xeon)."]}